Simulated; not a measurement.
{"formula": "Rb4Sr3UO8", "space_group": "R-3m", "property": "spin–orbit splittings at the band edges", "method": {"name": "r²SCAN with spin–orbit coupling", "program": "dft", "known_error": "In our tests on 11 semiconductors with no atom heavier than tellurium, r²SCAN's split-off energies were typically 5% under the measured ones (in Carrier and Wei, arXiv:cond-mat/0403409), while its gaps are usually too narrow, and its spin splittings have had only one test against measurement (Sakano et al., arXiv:1205.3005)."}, "notes": ["The bands, and so the gap, were made self-consistent with spin–orbit coupling, with no atom moved.", "The crystal has an inversion, which with time reversal keeps every level twofold, so no band's spins are split.", "Coordinates of k are in the reciprocal axes of the conventional cell.", "The remaining notes are on the crystal's structure and ground state.", "Where empty 5f levels set the gap, that in r²SCAN can be far narrower than a hybrid functional's, and we haven't tested it against measurement."], "values": {"r²SCAN_gap_without_the_coupling_eV": 1.14, "r²SCAN_gap_with_the_coupling_eV": 1.07, "valence_top_at": "Γ", "conduction_bottom_at": "near k = (0, 0.25, 1.5)", "valence_spin_splitting_meV": 0, "valence_spin_splitting_coefficient_α_eV_Å": 0, "conduction_spin_splitting_meV": 0, "conduction_spin_splitting_coefficient_α_eV_Å": 0}, "structure": {"cell": {"a": 7.353, "c": 19.475}, "sites": [["Rb", "3a", 0, 0, 0], ["Rb", "9e", 0.5, 0, 0], ["Sr", "9d", 0.5, 0, 0.5], ["U", "3b", 0, 0, 0.5], ["O", "6c", 0, 0, 0.23], ["O", "18h", 0.1393, 0.8607, 0.5595]], "relaxed_in": "r²SCAN", "starting_structure": "a calculated one from the Alexandria database"}, "ground_state": {"method": "r²SCAN", "program": "dft", "energy_above_hull_meV_per_atom": 45, "magnetic_order": "none"}, "notes_on_the_results": {"notes": ["Without the coupling, the valence edge at Γ has three levels within 101 meV. With it, the second pair of levels there lies 2.9 meV lower than the first, and the third 102 meV lower. The closest fit to one threefold level has a split-off energy of 4.3 meV. That doesn't count as a value, since unrelated levels can fit so small an energy by chance.", "Without the coupling, the conduction edge isn't a threefold level that lies clear of the other bands, so it gets no split-off energy."]}, "run_times": {"this_property": ["r²SCAN+SOC single point with band energies (16 atoms, 3×3×3 k-mesh, with a search for the band edges over many further k-points): 18 s on 16 vCPUs (Intel Xeon)."]}}